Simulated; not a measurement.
{"formula": "SrSb2F10", "space_group": "Cc", "property": "band gap", "method": {"name": "HSE06, without phonons or spin–orbit coupling, but for the values that name the coupling", "program": "dft", "known_error": "In our tests on ten ionic halides to which it gave 4 to 6 eV, HSE06 was 1.1 to 2.6 eV narrower than the measured band gap."}, "notes": ["The change that spin–orbit coupling makes to the gap is from HSE06 made self-consistent with it.", "Coordinates of k are in the reciprocal axes of the conventional cell."], "values": {"band_gap_eV": 4.87, "gap_type": "indirect", "valence_top_at": "zone-boundary point k = (0.5, 0.5, 0)", "conduction_bottom_at": "zone-boundary point k = (1, 0, 0)", "least_direct_gap_eV": 5.11, "least_direct_gap_at": "zone-boundary point k = (1, 0, 0)", "band_gap_with_spin_orbit_eV": 4.88, "least_direct_gap_with_spin_orbit_eV": 5.11}, "structure": {"cell": {"a": 17.475, "b": 4.732, "c": 10.019, "beta": 113.79}, "sites": [["Sr", "4a", 0, 0.0448, 0], ["Sb", "4a", 0.137, 0.4551, 0.3158], ["Sb", "4a", 0.3323, 0.0087, 0.6672], ["F", "4a", 0.0417, 0.4491, 0.6251], ["F", "4a", 0.0474, 0.266, 0.3544], ["F", "4a", 0.106, 0.2574, 0.936], ["F", "4a", 0.1248, 0.0549, 0.2156], ["F", "4a", 0.2379, 0.2492, 0.5978], ["F", "4a", 0.2871, 0.224, 0.2686], ["F", "4a", 0.2884, 0.2125, -0.0019], ["F", "4a", 0.3832, 0.2321, 0.8391], ["F", "4a", 0.3878, 0.2401, 0.5776], ["F", "4a", 0.429, 0.2309, 0.242]], "relaxed_in": "r²SCAN+rVV10", "starting_structure": "a guess, made by putting other elements into another crystal's structure, and relaxing or resizing it with learned potentials"}, "ground_state": {"method": "r²SCAN+rVV10", "program": "dft", "energy_above_hull_meV_per_atom": 9, "band_gap_eV": 3.95, "band_gap_with_spin_orbit_eV": 3.96, "magnetic_order": "none"}, "run_times": {"this_property": ["HSE06 single point with band energies, 2 runs (26 atoms): 39 s (16 k-points, bands at 3 k-points) and 41 s (15 k-points, bands at 2 k-points) on 16 vCPUs (AMD EPYC).", "HSE06+SOC single point with band energies (26 atoms, 15 k-points, bands at 2 k-points): 3.5 min on 32 vCPUs (AMD EPYC).", "Together these used 2.2 vCPU-hours."]}}